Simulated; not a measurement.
{"formula": "NaIn2PuI6", "space_group": "R3", "property": "effective masses", "method": {"name": "r²SCAN+rVV10 without spin–orbit coupling or phonons, as the bare bands' conductivity masses, averaged over each edge's carriers at 300 K", "program": "The DFT code and BoltzTraP2 26.3.1"}, "notes": ["A carrier's mass is the harmonic mean over directions.", "The distance to the next band is the least at one k-point, among the states within 0.1 eV of the edge.", "The masses are averaged over magnetic domains.", "A density-of-states mass is that of one band with both spins which would hold as many carriers.", "The moments are held in their order, which a real crystal may have lost at 300 K. Another order, even of nearly the same energy, can halve or double a heavy mass.", "In reality an actinide's 5f bands are much changed by spin–orbit coupling and by correlation, which are left out, so the figures for any edge that is made of them are only a rough guide.", "Coordinates of k are in the reciprocal axes of the conventional cell.", "The remaining notes are on the crystal's structure and ground state.", "A partly filled 5f shell has several states in r²SCAN, and a calculation can end in one that is up to 0.1 eV per atom above the lowest, with another gap and another ranking of the magnetic orders.", "r²SCAN puts the filled 5f levels of plutonium too high and the empty ones too low, so the real gap may be much wider than r²SCAN's, as it was by 1.5 to 2 eV in our tests of three dioxides.", "r²SCAN+rVV10 can choose the wrong magnetic order, or give one to a crystal that really has none."], "caution": "Some of these results are doubtful; see the notes after them.", "structure": {"cell": {"a": 8.436, "c": 20.655}, "sites": [["Na", "3a", 0, 0, 0], ["In", "3a", 0, 0, 0.2072], ["In", "3a", 0, 0, 0.7155], ["Pu", "3a", 0, 0, 0.5057], ["I", "9b", 0.0216, 0.6235, 0.2632], ["I", "9b", 0.0628, 0.3288, 0.0935]], "relaxed_in": "r²SCAN+rVV10", "starting_structure": "a calculated one from the Alexandria database"}, "values": {"electron_mass_mₑ": 20, "electron_masses_by_direction_mₑ": {"in the ab plane": 24, "along c": 16}, "electron_density_of_states_mass_mₑ": 8.8, "effective_density_of_conduction_states_at_300_K_per_cm3": 6.5e+20, "conduction_bottom_at": "zone-boundary point k = (0.5, 0, 0.5)", "distance_to_the_next_conduction_band_of_its_spin_eV": 0.0, "distance_to_the_conduction_bottom_of_the_other_spin_eV": 1.69, "hole_mass_mₑ": 16, "hole_masses_by_direction_mₑ": {"in the ab plane": 12, "along c": 46}, "hole_density_of_states_mass_mₑ": 4.0, "effective_density_of_valence_states_at_300_K_per_cm3": 2e+20, "valence_top_at": "Γ", "distance_to_the_next_valence_band_of_its_spin_eV": 0.02, "distance_to_the_valence_top_of_the_other_spin_eV": 0.21}, "ground_state": {"method": "r²SCAN+rVV10", "program": "dft", "energy_above_hull_meV_per_atom": 45, "magnetic_order": "ferromagnetic", "kind_of_order_is_decided_in_this_method": false}, "notes_on_the_results": {"notes": ["The gap of these bands, 0.95 eV, is well under HSE06's, 2.19, so their edges may be other states than the real ones, or have other shapes.", "The remaining notes are on the crystal's structure and ground state.", "The ground state's moments on plutonium are the spins alone, without the orbital moments that spin–orbit coupling brings. The real moments on plutonium, and their order, may be quite different, or they may vanish.", "The magnetic order is undecided, since the lowest states are too close to rank with confidence.", "A distortion to a lower symmetry strains the crystal by up to 0.3% and shifts atoms by up to 0.01 Å, which is averaged out in the structure that is given."], "on_the_method": {"known_error": "We have no test on magnets or on bands as narrow as its electrons' and holes', whose masses depend strongly on the functional, and whose real carriers often hop as small polarons."}}, "run_times": {"this_property": ["r²SCAN+rVV10 single point with band energies, 5 runs (10 atoms, 5×5×5 k-mesh, spin-polarised): from 6.8 min (bands at 63 k-points) to 17 min (bands at 320 k-points) on 16 vCPUs (Intel Xeon), summing to 61 min.", "BoltzTraP2, band interpolation and Boltzmann transport (10 atoms, 9 bands, 378 irreducible k-points): 5 s on 4 vCPUs (AMD EPYC).", "Together these used 16 vCPU-hours."]}}